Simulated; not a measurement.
{"formula": "NdHg2", "space_group": "P6/mmm", "property": "orbital make-up of the electronic states", "method": {"name": "r²SCAN, with Löwdin's projections of the states", "program": "our DFT code", "known_error": "In our tests on 61 crystals, our DFT code and VASP agreed within 0.05 eV on a centre and 1 point on a share nine times in ten, but another choice of orbitals often changes a share by 10 to 60% of itself, and typically moves a centre by 0.1 eV, or by 0.3 for an early metal's d and 0.7 for a metal's p."}, "notes": ["Our DFT code projects the states on free atoms' orbitals, made orthogonal by Löwdin's method, and our own script averages over energy, so counts and shares are approximate.", "A shell's centre is the mean energy of the middle 80% of its filled states, over all its element's atoms, and its marks are the means around their 10% and 90% points. Its count includes its share of the bonds, so a formally empty shell has one too.", "Energies are from the Fermi level, and states are counted down to −17 eV. A shell may have gaps between its marks, so its centre is a mean and needn't be a level. Weight in a distant band can pull a mark far out, and the centre too.", "Densities of states are of both spins, and are converged to about 5%, except beside narrow peaks and in dips. Those at the Fermi level are averaged over about 0.1 eV, so beside a steep edge they take in its tail.", "The rest of the states lies in shells that aren't named, such as most elements' outer s, or in no orbital, as between the atoms. Most metals' empty p shells aren't projected on, so their neighbours' counts and shares take in part of that weight.", "The d shell of Nd is wide enough to take in part of the neighbours' states, so its weight in the filled states and at the Fermi level can be too high.", "These states are calculated without spin–orbit coupling, which would split Hg 5d.", "The remaining notes are on the crystal's structure and ground state.", "A measured crystal that otherwise matches it is reported with a distortion to a lower symmetry, which the calculated one lacks.", "Nd is calculated as trivalent, with its 4f electrons held in the core, so their moment and levels are left out. Its PAW file is pslibrary's, regenerated with an added f projector that was set by agreement with VASP.", "The ground state's values with spin–orbit coupling are our DFT code's without it, plus the changes that VASP finds in r²SCAN, since our DFT code can't add it with our PAW files that hold 4f electrons in the core."], "structure": {"cell": {"a": 4.952, "c": 3.577}, "sites": [["Nd", "1a", 0, 0, 0], ["Hg", "2d", "1/3", "2/3", 0.5]], "relaxed_in": "r²SCAN", "starting_structure": "a measured one from the Crystallography Open Database"}, "values": {"filled_shells": {"Nd 5d": {"electrons_per_atom": 2.6, "centre_eV": -2.09, "lower_mark_eV": -6.8, "upper_mark_eV": -0.2}, "Hg 5d": {"electrons_per_atom": 9.9, "centre_eV": -7.76, "lower_mark_eV": -8.6, "upper_mark_eV": -6.9}}, "states_at_the_fermi_level_per_eV_per_atom": 0.67, "mean_states_per_eV_per_atom_in_ranges_from_the_fermi_level": {"−1.5 to 0 eV": 0.6, "−0.3 to 0 eV": 0.67, "0 to 0.3 eV": 0.74, "0 to 1.5 eV": 0.53}, "shares_at_the_fermi_level_percent": {"Nd 5d": 66, "Hg 5d": 3, "the rest": 31}, "states_at_the_fermi_level_per_eV_per_atom_of_its_element": {"Nd 5d": 1.34, "Hg 5d": 0.026}}, "ground_state": {"method": "r²SCAN", "program": "our DFT code", "energy_above_hull_meV_per_atom": 0, "magnetic_order_without_4f_moments": "none"}, "notes_on_the_results": {"notes": ["Within 1.5 eV of the Fermi level the density of states, per eV and atom and averaged over about 0.1 eV, is highest (0.77) at +0.25 eV. It stays above half of that from −1.48 to +0.83 eV. Within 1.5 eV of the Fermi level it is lowest (0.29) at the upper end of that range.", "The remaining notes are on the crystal's structure and ground state.", "The crystal's relaxation began in space group P-3m1 with 3 atoms in the primitive cell, and ended within 0.03 Å of the higher symmetry of space group P6/mmm."]}, "run_times": {"this_property": ["Our DFT code, r²SCAN single point with density of states (3 atoms, 640 k-points, 4,050-point k-mesh for the density of states): 19 s on 4 vCPUs (AMD EPYC)."]}}